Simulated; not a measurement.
{"formula": "BaLa2Co3O9", "space_group": "P-3", "property": "relaxed structure and formation energy", "method": {"name": "r²SCAN+U (U = 2.3 eV on Co)", "program": "dft", "known_error": "On oxides and halides with a U in our tests, it missed measured formation enthalpies by 0.03 eV per atom and volumes by 1% on average. Its competing phases and elements may have used any of our builds. Put on one zero, their energies agreed within 0.13 meV per atom in nine of ten, but about one magnetic run in fifty ended in another state."}, "notes": ["A learned potential took the relaxation's first steps, and DFT finished it. No distortion of lower symmetry was looked for, except any that an order of spins or orbitals brings, so the crystal may be unstable against one.", "The hull is built from a list of measured and predicted phases of these elements, in the same method. Most of those were relaxed by a learned potential and then loosely by DFT, which in a few left the potential's cell as it was.", "The energies of the metals with a U, and of O₂, F₂ and Cl₂, each have a shift that is fitted to measured formation enthalpies.", "The states at the Fermi level are averaged over about 0.1 eV.", "A label such as Co1 counts that element's sites, in the structure's order.", "The formation energy is relative to bcc Ba, double hcp La, Co's fitted energy and O₂'s fitted energy.", "r²SCAN+U can choose the wrong magnetic order, or give one to a crystal that really has none.", "With a U, an order of the d orbitals can distort a crystal far more than it really does."], "caution": "Some of these results are doubtful; see the notes after them.", "structure": {"cell": {"a": 5.487, "c": 6.685}, "sites": [["Ba", "1a", 0, 0, 0], ["La", "2d", "1/3", "2/3", 0.3337], ["Co", "1b", 0, 0, 0.5], ["Co", "2d", "1/3", "2/3", 0.8333], ["O", "3e", 0.5, 0, 0], ["O", "6g", 0.1375, 0.3415, 0.6535]], "relaxed_in": "r²SCAN+U (U = 2.3 eV on Co)", "before_relaxation": {"source": "a calculated one from the Materials Project", "space_group": "C2/m", "cell": {"a": 16.502, "b": 5.562, "c": 9.625, "beta": 125.16}, "sites": [["Ba", "4i", 0.2503, 0, 0.2505], ["La", "4i", 0.0793, 0, 0.4109], ["La", "4i", 0.4192, 0, 0.0849], ["Co", "2a", 0, 0, 0], ["Co", "2d", 0, 0.5, 0.5], ["Co", "4i", 0.1672, 0, 0.834], ["Co", "4i", 0.3319, 0, 0.6657], ["O", "4e", 0.25, 0.25, 0], ["O", "4f", 0.25, 0.25, 0.5], ["O", "4i", 0.0782, 0, 0.904], ["O", "4i", 0.2537, 0, 0.7539], ["O", "4i", 0.4217, 0, 0.5996], ["O", "8j", 0.0753, 0.2563, 0.1593], ["O", "8j", 0.0772, 0.2383, 0.6626]]}}, "values": {"formation_energy_eV_per_atom": -2.302, "energy_above_hull_meV_per_atom": 48, "band_gap_eV": 0.0, "states_at_fermi_level_per_eV_per_atom": 0.08, "unenhanced_sommerfeld_coefficient_mJ_per_K2_per_mol_of_atoms": 0.2, "density_g_per_cm3": 7.01, "volume_Å3_per_atom": 11.62, "magnetic_order": "ferromagnetic", "kind_of_order_is_decided_in_this_method": true, "net_moment_μB_per_formula_unit": 5.0, "dimensions_of_bonding": 3, "is_polar": false, "nearest_neighbours_Å": {"Co–O": 1.93, "La–O": 2.56, "Ba–O": 2.74}, "neighbours": {"Ba": "12 O (6 at 2.74 and 6 at 2.83 Å) [BaO₁₂ cuboctahedron]", "La": "12 O at 2.56 to 2.93 Å [LaO₁₂ cuboctahedron]", "Co1": "6 O at 1.93 Å [CoO₆ octahedron, angles 86 to 94°]", "Co2": "6 O (3 at 1.94 and 3 at 1.97 Å) [CoO₆ octahedron, angles 87 to 96°]", "O1": "2 Co at 1.94 Å (180° apart), 2 La at 2.74 Å and 2 Ba at 2.74 Å", "O2": "2 Co at 1.93 and 1.97 Å (168° apart), 3 La (1 at 2.56, 1 at 2.64 and 1 at 2.93 Å) and 1 Ba at 2.83 Å"}, "shortest_distances_of_other_pairs_Å": {"La–Co": 3.34, "Ba–Co": 3.34, "La–La": 3.87, "Co–Co": 3.87, "Ba–La": 3.87}, "lowest_mixture_of_other_formulas": [{"formula": "LaCoO3", "space_group": "R-3c", "share_of_atoms": 0.667, "formation_energy_eV_per_atom": -2.546, "structure_is_from": "the Materials Project"}, {"formula": "BaCoO3", "space_group": "P6_3/mmc", "share_of_atoms": 0.333, "formation_energy_eV_per_atom": -1.956, "structure_is_from": "the Materials Project"}], "energy_above_that_mixture_meV_per_atom": 48}, "notes_on_the_results": {"notes": ["The crystal's relaxation began in space group C2/m with 30 atoms in the primitive cell, and didn't keep that symmetry, though it ended within 0.03 Å of some that it had lacked.", "Through its 12 O, Ba shares faces with 6 La and 8 Co, and corners with 6 Ba and 6 La. Through its 12 O, La shares faces with 3 Ba, 3 La and 8 Co, and corners with 3 Ba and 9 La. Through its 6 O, Co1 shares faces with 2 Ba and 6 La, and corners with 6 Co (Co–O–Co 168°). Through its 6 O, Co2 shares faces with 3 Ba and 5 La, and corners with 6 Co (Co–O–Co 168 to 180°).", "Another structure of this formula, one from the Materials Project in space group C2/m, lies 5 meV per atom below the crystal, which counts as a tie, and has nearly the same volume.", "Occupations of the d shells' natural orbitals, out of 1 for each spin, with U = 2.3 eV on Co: Co1, majority 1.00 × 3, 0.74, 0.73 and minority 0.99 × 2, 0.27, 0.26, 0.14; Co2, majority 1.00, 0.99 × 2, 0.79 × 2 and minority 0.99 × 2, 0.22 × 2, 0.12.", "The electrons with a U may settle in several states, and this is the lowest that a search found in this cell. The orbitals with a U have less symmetry than the starting structure, and the atoms were free to follow.", "The crystal comes out as a metal with its U, which suits insulators: a U favours moments, and an order of charges or orbitals that would open a gap can be missed."]}, "run_times": {"relaxation_and_ground_state": ["The learned potential PET-OMat, first guess at the structure, which DFT may not use (30 atoms): 11 s on 4 vCPUs (AMD EPYC).", "r²SCAN+U single point, 64 runs: from 11 s (30 atoms, 18 k-points, spin-polarised, light settings) to 7.6 min (60 atoms, 60 k-points, spin-polarised) on 16 vCPUs, summing to 94 min.", "r²SCAN+U search for the lowest filling of the orbitals, 4 runs (30 atoms, spin-polarised, light settings): from 74 s (8 k-points) to 31 min (12 k-points) on 4 vCPUs (AMD EPYC), summing to 74 min.", "r²SCAN+U search for the lowest filling of the orbitals, 2 runs (60 atoms, 4 k-points, spin-polarised, light settings): 20 to 22 min each on 16 vCPUs (AMD EPYC).", "r²SCAN+U single point, 2 runs (30 atoms, spin-polarised): 69 s (36 k-points) and 1.7 min (24 k-points) on 16 vCPUs (AMD EPYC).", "r²SCAN+U single point, 2 runs (60 atoms, spin-polarised, light settings): 13 min (40 k-points) and 36 min (48 k-points) on 32 vCPUs (AMD EPYC).", "r²SCAN+U relaxation, 19 runs (spin-polarised): from 2.1 min (30 atoms, 120 k-points, 5 steps) to 39 min (60 atoms, 60 k-points, 22 steps) on 16 vCPUs (AMD EPYC), summing to 3.6 h.", "r²SCAN+U relaxation (60 atoms, 144 k-points, spin-polarised, 5 steps): 9.4 min on 32 vCPUs (AMD EPYC).", "r²SCAN+U single point, with its SCF unconverged, 2 runs (60 atoms, spin-polarised, light settings): 5.8 min (48 k-points) and 5.9 min (40 k-points) on 16 vCPUs (AMD EPYC).", "r²SCAN+U single point with band energies, 3 runs (15 atoms, 540 k-points, spin-polarised): from 67 s (bands at 44 k-points) to 95 s (bands at 634 k-points) on 16 vCPUs (AMD EPYC), summing to 4.1 min.", "Together these used 135 vCPU-hours."]}}